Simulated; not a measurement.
{"formula": "CaSiO3", "space_group": "C2/c", "property": "point defect", "of": {"defect": "interstitial H"}, "method": {"name": "DD-RSH-CAM supercell at one k-point, with the atoms held where r²SCAN left them after a search in PBEsol, and corrected for its size", "program": "VASP 6.6.1, with our DFT code for the band gap and the permittivities, and pydefect 0.10.1 for the correction", "known_error": "Hydrogen's levels were 0.13 eV from measured ones on average in eight semiconductors, though in wide gaps it came out deep where a shallow state is also seen."}, "notes": ["Charges from +1 to −1 were calculated, in a supercell of 90 atoms whose images lie 10.5 Å apart. There, at one mean-value k-point, away from Γ, VASP relaxed eleven defect structures with PBEsol, and then, with r²SCAN, the best at each charge that the defect held. A relaxation stops, often at its first step in the second functional, once it is predicted to gain under 4 meV more in the first or 8 meV in the second, and that gain is counted. One that runs out of steps may have up to 50 meV left. The size correction (after Kumagai and Oba) uses a static permittivity of 7.6 to 10.4 by axis.", "Only its likeliest places were calculated, so a lower one may have been missed. Only the nearest neighbours are listed, so longer bonds may be left out.", "In our tests on nine oxides of Zn, Cd or main-group metals, DD-RSH-CAM's gap was always wider than the measured one, by 0.7 eV on average. So this gap may be too wide, and levels may lie nearer one edge or both than is given.", "The remaining notes are on the crystal's structure and ground state.", "A real form can lie above another if it is made at high pressure or temperature. DFT can also misrank two forms, as r²SCAN puts rutile above anatase, and hcp Co above bcc.", "The gap in r²SCAN is typically 20 to 30% too narrow, by our tests."], "caution": "The crystal's structure or ground state is in some doubt; see the notes after the results.", "structure": {"cell": {"a": 11.806, "b": 6.846, "c": 10.513, "beta": 111.26}, "sites": [["Ca", "4c", 0.25, 0.25, 0], ["Ca", "8f", 0.0869, 0.2407, 0.499], ["Si", "4e", 0, 0.8407, 0.25], ["Si", "8f", 0.1281, 0.4528, 0.2447], ["O", "4e", 0, 0.3581, 0.25], ["O", "8f", 0.0499, 0.0558, 0.8948], ["O", "8f", 0.1116, 0.3061, 0.7477], ["O", "8f", 0.1277, 0.4043, 0.096], ["O", "8f", 0.2293, 0.3989, 0.3876]], "relaxed_in": "r²SCAN", "starting_structure": "a measured one from the Crystallography Open Database"}, "values": {"host_band_gap_eV": 8.92, "stable_charges": [1, -1], "transition_levels": [{"charges": "+1/-1", "above_valence_band_eV": 6.13, "below_conduction_band_eV": 2.79}]}, "ground_state": {"method": "r²SCAN", "program": "our DFT code", "energy_above_hull_meV_per_atom": 17, "magnetic_order": "none"}, "notes_on_the_results": {"notes": ["VASP then ran DD-RSH-CAM on three of the defect's structures and on the perfect cell, with the atoms held. Those are the states that were stable in r²SCAN or might become so, and the hybrid hasn't tested any other charge. The valence-band top is the perfect cell's highest level, moved by r²SCAN's step from its k-point to the true top, and the gap of 8.9 eV is DD-RSH-CAM's by our DFT code. DD-RSH-CAM's share of exact exchange falls from 100% at short range to 37% at long range, which is the inverse of the crystal's electronic permittivity, and is half way between at 0.3 Å.", "As the Fermi level rises through the gap, the defect's charge goes from +1 to −1. (+1/−1) lies 6.13 eV above the valence-band top and 2.79 eV below the conduction-band bottom. It takes more than one electron at once (negative U), and there the charge 0 lies 1.06 eV higher.", "Counting from the valence-band top, the study from r²SCAN's energies, in HSE06's gap of 6.5 eV, has (+1/−1) at 4.24 eV. That puts (+1/−1) 2.30 eV below HSE06's conduction-band bottom.", "At a charge of +1, it has 1 O at 1.02 Å. At a charge of −1, it has 1 Si at 1.57 Å.", "The remaining notes are on the crystal's structure and ground state.", "The crystal lies 17 meV per atom above another structure of this formula, a measured one (COD 9005777) in space group P-1."]}, "run_times": {"this_property": ["Our DFT code, r²SCAN DFPT permittivity and Born charges with their ground state (30 atoms, 24 k-points, further k-points of its own for the field's response): 26 s on 16 vCPUs (AMD EPYC).", "Our DFT code, RPA@r²SCAN dielectric matrix at one q-point with its ground state (30 atoms, 3 k-points, 1,652 empty bands, 150 eV screening cutoff): 56 s on 16 vCPUs (AMD EPYC).", "Our DFT code, DD-RSH-CAM single point (30 atoms, 15 k-points): 90 s on 16 vCPUs (Intel Xeon 6975P-C).", "Our DFT code, DD-RSH-CAM's screened stand-in single point with band energies (30 atoms, 15 k-points, bands at 1 k-point): 94 s on 16 vCPUs (AMD EPYC).", "Our DFT code, r²SCAN single point (30 atoms, 24 k-points): 11 s on 4 vCPUs (AMD EPYC).", "Our DFT code, HSE06 single point with band energies (30 atoms, 15 k-points, bands at 1 k-point): 64 s on 16 vCPUs (AMD EPYC).", "Our DFT code, r²SCAN single point with band energies (30 atoms, 63 k-points, bands at 4 k-points): 11 s on 16 vCPUs (AMD EPYC).", "Our DFT code, r²SCAN DFPT Γ-point phonons, permittivity and Born charges with their ground state (30 atoms, 24 k-points, further k-points of its own for the field's response): 6 s on one H100 GPU.", "pydefect, finite-size charge corrections, 13 runs: 2 to 4 s each on 4 vCPUs, summing to 35 s.", "Its runs, timed or not, include those on the perfect crystal, and the semilocal search for the defect's structures."]}}